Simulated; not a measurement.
{"formula": "Pb2(VO)3(SeO3)5", "space_group": "Pnma", "property": "formation and cohesive energy", "units": {"formation energy": "eV per atom", "cohesive energy": "eV per atom"}, "notes": ["These energies are for 0 K, without zero-point motion, and without spin–orbit coupling unless their method names it.", "The starting structure is a measured one from the Crystallography Open Database, with 112 atoms in the primitive cell.", "The ground states with a U are in r²SCAN+U (U = 1 eV on V) and PBE+U (U = 2.4 eV on V).", "Each ground state has the lowest of a few collinear magnetic orders, which needn't be the real crystal's.", "A method without structure_from relaxed the crystal itself. Its time sums all of its runs on this crystal, with any search of magnetic orders. A method with structure_from starts from that ground state, whose runs its time leaves out, and so does one with relaxed_again_from, which then relaxes the crystal by its own method. Runs on elements and free atoms, which many crystals share, are mostly left out too. Machines differ, so like runs' times can differ severalfold. K-points are counted before symmetry."], "calculated": {"the local density approximation": [{"method": "LDA", "program": "our DFT code", "notes": ["Its PAW files were made for PBE, and in tests two programs' LDA formation energies typically differed by 0.01 eV per atom, and by 0.02 in oxides."], "values": {"formation energy": -1.599}, "magnetic_order": "antiferromagnetic", "vCPU_hours": 42, "longest_run": "Our DFT code, LDA single point with band energies (112 atoms, 36 k-points, bands at 80 k-points, spin-polarised): 33 min on 16 vCPUs (Intel Xeon)"}], "GGAs": [{"method": "BLYP", "program": "our DFT code", "caution": "Some of these results are doubtful; see the notes after them.", "values": {"formation energy": -1.394}, "magnetic_order": "antiferromagnetic", "vCPU_hours": 37, "longest_run": "Our DFT code, BLYP single point with band energies (112 atoms, 24 k-points, bands at 40 k-points, spin-polarised): 22 min on 16 vCPUs (Intel Xeon)", "notes_on_the_results": {"notes": ["Its relaxation moved far from the starting structure, so its bonding may differ from the real crystal's."]}}, {"method": "PBE", "program": "our DFT code", "values": {"formation energy": -1.356}, "magnetic_order": "antiferromagnetic", "vCPU_hours": 29, "longest_run": "Our DFT code, PBE single point with band energies (112 atoms, 24 k-points, bands at 20 k-points, spin-polarised): 15 min on 16 vCPUs (Intel Xeon)"}, {"method": "PBEsol", "program": "our DFT code", "values": {"formation energy": -1.402}, "magnetic_order": "antiferromagnetic", "vCPU_hours": 37, "longest_run": "Our DFT code, PBEsol single point with band energies (112 atoms, 24 k-points, bands at 39 k-points, spin-polarised): 13 min on 16 vCPUs (Intel Xeon)"}, {"method": "revPBE", "program": "our DFT code", "caution": "Some of these results are doubtful; see the notes after them.", "values": {"formation energy": -1.236}, "magnetic_order": "antiferromagnetic, undecided", "vCPU_hours": 49, "longest_run": "Our DFT code, revPBE relaxation (112 atoms, 8 k-points, spin-polarised, 10 steps): 24 min on 16 vCPUs (Intel Xeon)", "notes_on_the_results": {"notes": ["Its relaxation moved far from the starting structure, so its bonding may differ from the real crystal's."]}}, {"method": "RPBE", "program": "our DFT code", "caution": "Some of these results are doubtful; see the notes after them.", "values": {"formation energy": -1.237}, "magnetic_order": "antiferromagnetic, undecided", "vCPU_hours": 42, "longest_run": "Our DFT code, RPBE relaxation (112 atoms, 24 k-points, spin-polarised, 5 steps): 21 min on 16 vCPUs (Intel Xeon)", "notes_on_the_results": {"notes": ["Its relaxation moved far from the starting structure, so its bonding may differ from the real crystal's."]}}], "GGAs with dispersion forces": [{"method": "PBE+D3", "program": "our DFT code", "caution": "Some of these results are doubtful; see the notes after them.", "values": {"formation energy": -1.367}, "magnetic_order": "antiferromagnetic", "vCPU_hours": 50, "longest_run": "Our DFT code, PBE+D3 relaxation (112 atoms, 24 k-points, spin-polarised, 3 steps): 30 min on 16 vCPUs (Intel Xeon)", "notes_on_the_results": {"notes": ["D3's coefficients change steeply with this crystal's size, which may have given it a false cell, energy, modulus or magnetic order."]}}, {"method": "revPBE+D3", "program": "our DFT code", "caution": "Some of these results are doubtful; see the notes after them.", "values": {"formation energy": -1.269}, "magnetic_order": "antiferromagnetic", "vCPU_hours": 33, "longest_run": "Our DFT code, revPBE+D3 relaxation (112 atoms, 8 k-points, spin-polarised, 7 steps): 19 min on 16 vCPUs (Intel Xeon)", "notes_on_the_results": {"notes": ["D3's coefficients change steeply with this crystal's size, which may have given it a false cell, energy, modulus or magnetic order."]}}], "meta-GGAs": [{"method": "LAK", "program": "VASP 6.6.1", "values": {"formation energy": -1.569}, "magnetic_order": "antiferromagnetic", "notes_on_the_results": {"notes": ["Its formation energy is from fcc Pb (space group Fm-3m), bcc V (space group Im-3m, antiferromagnetic in LAK, unlike the real metal), trigonal Se (space group P3_121) and O₂ molecules."]}}, {"method": "r²SCAN", "program": "our DFT code", "values": {"formation energy": -1.496, "cohesive energy": 4.48}, "magnetic_order": "antiferromagnetic, undecided", "vCPU_hours": 33, "longest_run": "Our DFT code, r²SCAN single point (112 atoms, 24 k-points, spin-polarised): 19 min on 16 vCPUs (Intel Xeon)"}, {"method": "r²SCAN+D3", "program": "our DFT code", "values": {"formation energy": -1.506}, "magnetic_order": "antiferromagnetic, undecided", "vCPU_hours": 34, "longest_run": "Our DFT code, r²SCAN+D3 single point with band energies (112 atoms, 24 k-points, bands at 38 k-points, spin-polarised): 18 min on 16 vCPUs (Intel Xeon)"}, {"method": "r²SCAN+D4", "program": "our DFT code", "values": {"formation energy": -1.533}, "magnetic_order": "antiferromagnetic, undecided", "vCPU_hours": 36, "longest_run": "Our DFT code, r²SCAN+D4 single point with band energies (112 atoms, 24 k-points, bands at 21 k-points, spin-polarised): 16 min on 16 vCPUs (Intel Xeon)"}, {"method": "r²SCAN+rVV10", "program": "our DFT code", "values": {"formation energy": -1.535, "cohesive energy": 4.6}, "magnetic_order": "antiferromagnetic, undecided", "vCPU_hours": 44, "longest_run": "Our DFT code, r²SCAN+rVV10 single point (112 atoms, 36 k-points, spin-polarised): 45 min on 16 vCPUs (Intel Xeon)"}, {"method": "r²SCAN+rVV10, corrected for spin–orbit coupling", "program": "our DFT code", "structure_from": "r²SCAN+rVV10", "spin_orbit_shift_from": {"formation energy": "r²SCAN+rVV10+SOC in our DFT code"}, "values": {"formation energy": -1.508}, "vCPU_hours": 52, "longest_run": "Our DFT code, r²SCAN+rVV10+SOC single point with band energies (112 atoms, 4 k-points, bands at 12 k-points): 3.3 h on 16 vCPUs (Intel Xeon)"}, {"method": "r²SCAN, corrected for spin–orbit coupling", "program": "our DFT code", "structure_from": "r²SCAN", "spin_orbit_shift_from": {"formation energy": "r²SCAN+SOC in our DFT code"}, "values": {"formation energy": -1.468}, "vCPU_hours": 57, "longest_run": "Our DFT code, r²SCAN+SOC single point with band energies (112 atoms, 4 k-points, bands at 12 k-points): 3.5 h on 16 vCPUs (Intel Xeon)"}], "functionals with a Hubbard U": [{"method": "PBE+U", "program": "our DFT code", "is_fitted_to_such_measurements": true, "notes": ["The reference energies of O₂, F₂, Cl₂ and each metal with a U, and most values of U, were fitted to measured formation enthalpies, which may have included this crystal's."], "values": {"formation energy": -1.629}, "magnetic_order": "antiferromagnetic, undecided", "vCPU_hours": 30, "longest_run": "Our DFT code, PBE+U relaxation (112 atoms, 24 k-points, spin-polarised, 2 steps): 9.3 min on 16 vCPUs (Intel Xeon)"}, {"method": "r²SCAN+U", "program": "our DFT code", "is_fitted_to_such_measurements": true, "notes": ["The reference energies of O₂, F₂, Cl₂ and each metal with a U, and most values of U, were fitted to measured formation enthalpies, which may have included this crystal's."], "values": {"formation energy": -1.51}, "magnetic_order": "antiferromagnetic, undecided", "vCPU_hours": 42, "longest_run": "Our DFT code, r²SCAN+U single point with band energies (112 atoms, 24 k-points, bands at 21 k-points, spin-polarised): 26 min on 16 vCPUs (Intel Xeon)", "notes_on_the_results": {"notes": ["Spin–orbit coupling: no result, so neither the bands nor the formation energy is corrected for it."]}}], "hybrid functionals": [{"method": "B3LYP", "program": "our DFT code", "values": {}, "magnetic_order": "antiferromagnetic, undecided", "vCPU_hours": 185, "longest_run": "Our DFT code, B3LYP single point (112 atoms, 2 k-points, spin-polarised): 2.4 h on 32 vCPUs (Intel Xeon)"}, {"method": "HSE06", "program": "our DFT code", "values": {"formation energy": -1.435}, "magnetic_order": "antiferromagnetic, undecided", "vCPU_hours": 212, "longest_run": "Our DFT code, HSE06 single point (112 atoms, 2 k-points, spin-polarised): 3.1 h on 32 vCPUs (Intel Xeon)", "notes_on_the_results": {"notes": ["Its formation energy is from fcc Pb (space group Fm-3m), bcc V (space group Im-3m, ferromagnetic in the lowest state that our search found in HSE06, unlike the real metal; the moments lower it by about 35 meV per atom), trigonal Se (space group P3_121) and O₂ molecules."]}}, {"method": "HSE06+D3", "program": "our DFT code", "values": {"formation energy": -1.425}, "magnetic_order": "antiferromagnetic, undecided", "vCPU_hours": 247, "longest_run": "Our DFT code, HSE06+D3 single point (112 atoms, 2 k-points, spin-polarised): 3.2 h on 32 vCPUs (Intel Xeon)", "notes_on_the_results": {"notes": ["Its formation energy is from fcc Pb (space group Fm-3m), bcc V (space group Im-3m, ferromagnetic in the lowest state that our search found in HSE06+D3, unlike the real metal; the moments lower it by about 35 meV per atom), trigonal Se (space group P3_121) and O₂ molecules."]}}, {"method": "PBE0", "program": "our DFT code", "values": {}, "magnetic_order": "antiferromagnetic, undecided", "vCPU_hours": 188, "longest_run": "Our DFT code, PBE0 single point (112 atoms, 2 k-points, spin-polarised): 1.9 h on 32 vCPUs (AMD EPYC)"}, {"method": "r²SCAN0", "program": "our DFT code", "values": {}, "magnetic_order": "antiferromagnetic, undecided", "vCPU_hours": 243, "longest_run": "Our DFT code, r²SCAN0 single point (112 atoms, 2 k-points, spin-polarised): 3.6 h on 32 vCPUs (Intel Xeon)"}, {"method": "r²SCANh", "program": "our DFT code", "values": {}, "magnetic_order": "antiferromagnetic, undecided", "vCPU_hours": 269, "longest_run": "Our DFT code, r²SCANh single point (112 atoms, 2 k-points, spin-polarised): 4.8 h on 32 vCPUs (Intel Xeon)"}, {"method": "HSE06, corrected for spin–orbit coupling", "program": "our DFT code", "structure_from": "HSE06", "spin_orbit_shift_from": {"formation energy": "r²SCAN+SOC in our DFT code"}, "values": {"formation energy": -1.408}, "vCPU_hours": 70, "longest_run": "Our DFT code, r²SCAN+SOC single point with band energies (112 atoms, 4 k-points, bands at 13 k-points): 4.4 h on 16 vCPUs (Intel Xeon)", "notes_on_the_results": {"notes": ["Its formation energy is from fcc Pb (space group Fm-3m), bcc V (space group Im-3m, ferromagnetic in the lowest state that our search found in HSE06, unlike the real metal; the moments lower it by about 35 meV per atom), trigonal Se (space group P3_121) and O₂ molecules."]}}]}, "without_a_value": [{"methods": ["HSEsol in our DFT code", "AM05 in VASP", "BEEF-vdW in VASP", "vdW-DF2 in VASP", "rev-vdW-DF2 in VASP", "optB86b-vdW in VASP", "optB88-vdW in VASP", "vdW-DF-cx in VASP", "vdW-DF3-opt2 in VASP", "rVV10 in VASP", "PBEsol in VASP", "r²SCAN in VASP", "PBE in VASP", "revTPSS in VASP"], "why": "It gave no result. It was stopped before it finished."}, {"methods": ["r²SCAN in ABINIT"]}, {"methods": ["SCAN in VASP", "MS2 in VASP"], "why": "It gave no result. VASP ran short of memory."}, {"methods": ["r²SCAN-L in VASP"], "why": "Our set-up doesn't run it."}, {"methods": ["OFR2 in VASP"], "why": "Our set-up doesn't run it."}]}